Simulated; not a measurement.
{"conductor": "Cu (fcc)", "boundary": "Σ27 (115)[1-10] symmetric tilt boundary", "disorientation_deg": 31.6, "guest": "Si", "series": ["The resistance that guests add to the Σ27 (115)[1-10] symmetric tilt boundary of Cu (fcc)", "The resistance that Si adds to conductors' grain boundaries"], "method": "Landauer transmission at zero bias between two semi-infinite perfect crystals, from plane-wave PAW DFT in our DFT code, in r²SCAN, PBEsol and LAK (the meta-GGA of Lebeda, Aschebrock and Kümmel), all on one structure. The junction's potential comes from a slab of 162 atoms, with about 15 Å or more of each crystal, k-points that span 38 Å or more, a Gaussian smearing of 0.1 eV and no search for lower electronic states. Each crystal's potential comes from a bulk run of its own. The plane waves fade out smoothly around 450 eV in r²SCAN, 360 eV in PBEsol and 570 eV in LAK. The conductance per area, G, is averaged over the electrons' energies at 300 K, with the atoms at rest, and is summed over 974 inequivalent k-points in r²SCAN, which the program refined. With G₁ and G₂ the perfect crystals' ballistic conductances, the specific resistance is 1/G − (1/G₁ + 1/G₂)/2, a formula that takes the arriving electrons' directions to be randomised. 1 fΩ m² is 10⁻¹⁵ Ω m². Those sizes and methods are of the cell with 3.01 guests per nm². The clean boundary has the same cutoffs, in its own repeat.", "structure_found_by": "The clean boundary is flat, ordered and at 0 K. 4,129 trials on interatomic potentials, ranked by the learned potential PET-MAD, proposed its forms. r²SCAN relaxed the best in a periodic bicrystal, whose boundaries are about 12 Å apart, and this is the lowest that ended soundly, or the simplest that ties with it. It was then set between two perfect crystals at r²SCAN's lattice, which were held at the offset of that bicrystal's grains, and r²SCAN relaxed the 26 Å between them again, in a slab with about 7 Å or more of each. At 1.0 guests per nm², a learned potential proposed the guest's sites, r²SCAN relaxed 9 of them, and the lowest sound one was taken. Each denser cell starts from that site in a smaller repeat, with no new search, so it needn't be the lowest form at its coverage, and whether it would form wasn't calculated. Every cell was relaxed as a bicrystal with guests at one of its two boundaries, whose grains could part and slide, and then between perfect crystals as the clean one was. The guests are an ordered array, and not a random one. The dilute guest had no moment over 0.1 μB, so no cell has spin.", "tests": "On 15 ordered grain boundaries in 11 conductors, 25 Å of each crystal in the slab changed the resistance by at most 0.5%. Relaxing a region about 10 Å thicker around each of those boundaries changed its resistance by at most 2%. As a second code, SIESTA with TBtrans repeated 200 of our smaller ordered boundaries in PBEsol, on the same structures and by the same formula. Of those, 95 had a guest, and 183 were drawn at random. It gave no result on 2 more. Our DFT code's whole resistance differed from SIESTA's by a median 1.3%, and by at most 20%. In seven null tests, in which the guest was the host's own atom in a shaken supercell, the resistance came within 1.5% of the clean boundary's, and our margin for a real change is twice that. Without the refined run, what the guests add in the main method moved by a median 0.2% of the clean boundary's resistance, and by at most 3%, in 51 cells of 19 cases. A null test at copper's coherent twin was then 3.6% off, so without that run the margin is 7% at a boundary that reflects under a tenth.", "lab_check": "We found no usable measurement of what a known amount of an impurity adds to a boundary's resistance. On elemental metals' clean boundaries this method missed its lab check, as in earlier studies, since real polycrystals resisted up to several times as much.", "doubts": ["Some of these results are doubtful; see the notes after them."], "the_dilute_site": {"about": "In r²SCAN, PBEsol and RPBE, on r²SCAN's structures, scaled to each method's lattice, at a fixed length and at 0 K. A negative energy favours the boundary over the guest's lowest site in the bulk. In 20 tests, twice the area moved such an energy by about 0.04 eV on average (3 to 6% of the mean size), and by 0.2 eV at most. The lab check above isn't of these energies.", "sort": "in place of Cu", "distance_from_the_boundary's_plane_A": 0.96, "segregation_energy_eV": {"r²SCAN": -0.13, "PBEsol": -0.13, "RPBE": -0.11}}, "by_coverage": [{"guests_per_nm2": 1.0, "guests'_spacing_along_their_rows_and_between_those_A": [7.6, 13.2], "doubts": ["Some of these results are doubtful; see the notes after them."], "results": {"r²SCAN": {"specific_resistance_fOhm_m2": 0.164, "conductance_per_fOhm_m2": 0.9528, "perfect_crystal's_ballistic_conductance_per_fOhm_m2": 1.13, "percent_of_channels_reflected": 15.6, "program's_estimate_of_the_k_sum's_error_in_the_conductance_percent": 0.5}, "PBEsol": {"specific_resistance_fOhm_m2": 0.16, "conductance_per_fOhm_m2": 0.9586, "perfect_crystal's_ballistic_conductance_per_fOhm_m2": 1.13, "percent_of_channels_reflected": 15.4, "program's_estimate_of_the_k_sum's_error_in_the_conductance_percent": 0.4}, "LAK": {"specific_resistance_fOhm_m2": 0.171, "conductance_per_fOhm_m2": 0.9443, "perfect_crystal's_ballistic_conductance_per_fOhm_m2": 1.13, "percent_of_channels_reflected": 16.2, "program's_estimate_of_the_k_sum's_error_in_the_conductance_percent": 0.5}}, "clean_boundary's_specific_resistance_fOhm_m2": {"r²SCAN": 0.121, "PBEsol": 0.122, "LAK": 0.124}, "added_resistance_fOhm_m2": {"r²SCAN": 0.042, "PBEsol": 0.039, "LAK": 0.047}, "added_as_percent_of_the_clean": {"r²SCAN": 35, "PBEsol": 32, "LAK": 38}, "agreement": "All 3 methods with a value have it raise the resistance, by 32% to 38%.", "in_r²SCAN": {"guest's_neighbours_within_1.25_times_its_shortest_bonds_A": {"Cu": [2.38, 2.38, 2.45, 2.45, 2.46, 2.46, 2.53, 2.53, 2.75, 2.75, 2.87, 2.87]}, "widening_over_the_clean_boundary_A": -0.01, "grains'_slide_from_the_start_A": 0.01, "largest_change_in_a_distance_under_3.5_A_from_the_start_A": 0.02, "guest's_Bader_charge_e": 0.11}, "notes_on_the_results": {"doubts": ["In r²SCAN and PBEsol and LAK this cell or the clean one lacks the second, refined self-consistent run, so their difference is less sure.", "An atom moved by 0.5 Å in the last relaxation, so this form differs from the bicrystal's."]}}, {"guests_per_nm2": 3.01, "guests'_spacing_along_their_rows_and_between_those_A": [2.5, 13.1], "doubts": ["Some of these results are doubtful; see the notes after them."], "results": {"r²SCAN": {"specific_resistance_fOhm_m2": 0.274, "conductance_per_fOhm_m2": 0.8623, "perfect_crystal's_ballistic_conductance_per_fOhm_m2": 1.13, "percent_of_channels_reflected": 23.6, "program's_estimate_of_the_k_sum's_error_in_the_conductance_percent": 0.6}, "PBEsol": {"specific_resistance_fOhm_m2": 0.26, "conductance_per_fOhm_m2": 0.8749, "perfect_crystal's_ballistic_conductance_per_fOhm_m2": 1.13, "percent_of_channels_reflected": 22.7, "program's_estimate_of_the_k_sum's_error_in_the_conductance_percent": 0.5}, "LAK": {"specific_resistance_fOhm_m2": 0.291, "conductance_per_fOhm_m2": 0.8487, "perfect_crystal's_ballistic_conductance_per_fOhm_m2": 1.13, "percent_of_channels_reflected": 24.7, "program's_estimate_of_the_k_sum's_error_in_the_conductance_percent": 0.5}}, "clean_boundary's_specific_resistance_fOhm_m2": {"r²SCAN": 0.121, "PBEsol": 0.122, "LAK": 0.124}, "added_resistance_fOhm_m2": {"r²SCAN": 0.153, "PBEsol": 0.138, "LAK": 0.166}, "added_as_percent_of_the_clean": {"r²SCAN": 126, "PBEsol": 114, "LAK": 134}, "agreement": "All 3 methods with a value have it raise the resistance, by 114% to 134%.", "in_r²SCAN": {"guest's_neighbours_within_1.25_times_its_shortest_bonds_A": {"Cu": [2.37, 2.37, 2.38, 2.38, 2.53, 2.54, 2.54, 2.57, 2.57], "Si": [2.53, 2.53]}, "widening_over_the_clean_boundary_A": 0.02, "grains'_slide_from_the_start_A": 0.01, "largest_change_in_a_distance_under_3.5_A_from_the_start_A": 0.16, "guest's_Bader_charge_e": 0.12}, "notes_on_the_results": {"doubts": ["In r²SCAN and PBEsol and LAK this cell or the clean one lacks the second, refined self-consistent run, so their difference is less sure.", "An atom moved by 0.6 Å in the last relaxation, so this form differs from the bicrystal's."]}}], "the_boundary": {"about": "In r²SCAN, for the clean boundary in the periodic bicrystal. A bond joins atoms within 3.05 Å. An atom is disturbed if its neighbours lie, as a root mean square, over a tenth of the shortest bond from their places in either grain. The grains are distorted even in their middles, so the bicrystal's two boundaries interact. ", "lattice_constants_A": [3.576, 3.576, 3.576], "energy_J_m2": 0.767, "excess_volume_A3_per_A2": 0.1, "repeat's_area_A2": 33.2, "the_boundary's_plane_is": "a glide plane", "disturbed_atoms_per_nm2": 72.3, "net_bonds_missing_per_nm2": 6.0, "shortest_distances_A": {"bicrystal": {"Cu–Cu": 2.41}, "bulk": {"Cu–Cu": 2.53}}}, "structure_at_3.01_guests_per_nm2": {"guest's_place_among_the_atoms_between_counted_from_0": 34, "repeat_in_the_plane_A": [[2.5284, 0.0, 0.0], [0.0, 13.1378, 0.0]], "lower_crystal": {"fills_the_heights_below_A": -0.291, "vectors_A": [[-2.5284, 0.0, 0.0], [1.2642, -6.5689, 0.0], [0.0, 2.4329, 0.6881]], "atoms_A": [["Cu", -0.003, 3.281, 6.246]]}, "atoms_between_A": [["Cu", -0.003, 7.679, 0.04], ["Cu", 1.261, 1.102, 0.04], ["Cu", -0.003, 10.124, 0.741], ["Cu", 1.261, 3.54, 0.721], ["Cu", -0.003, 12.565, 1.419], ["Cu", 1.261, 5.986, 1.393], ["Cu", -0.003, 1.862, 2.093], ["Cu", 1.261, 8.436, 2.091], ["Cu", -0.003, 4.295, 2.759], ["Cu", 1.261, 10.895, 2.8], ["Cu", -0.003, 6.732, 3.425], ["Cu", 1.261, 0.199, 3.479], ["Cu", -0.003, 9.2, 4.13], ["Cu", 1.261, 2.622, 4.152], ["Cu", -0.003, 11.683, 4.858], ["Cu", 1.261, 5.036, 4.801], ["Cu", -0.003, 0.965, 5.554], ["Cu", 1.261, 7.483, 5.44], ["Cu", -0.003, 3.366, 6.228], ["Cu", 1.261, 9.99, 6.149], ["Cu", -0.003, 5.789, 6.826], ["Cu", 1.261, 12.457, 6.95], ["Cu", -0.003, 8.276, 7.419], ["Cu", 1.261, 1.708, 7.657], ["Cu", 1.261, 4.135, 8.294], ["Cu", -0.003, 10.74, 8.182], ["Cu", 1.261, 6.627, 8.795], ["Cu", 1.261, 8.964, 9.444], ["Cu", -0.003, 13.188, 9.101], ["Cu", -0.003, 2.45, 9.732], ["Cu", -0.003, 5.128, 10.235], ["Cu", 1.261, 11.384, 10.267], ["Cu", 1.261, 7.254, 11.318], ["Cu", 1.261, 0.799, 11.315], ["Si", -0.003, 9.486, 11.391], ["Cu", 1.261, 3.491, 11.588], ["Cu", -0.003, 11.828, 12.346], ["Cu", -0.003, 5.439, 12.632], ["Cu", 1.261, 9.689, 13.384], ["Cu", -0.003, 2.386, 13.318], ["Cu", 1.261, 7.156, 13.908], ["Cu", 1.261, 0.266, 13.792], ["Cu", 1.261, 4.472, 14.524], ["Cu", -0.003, 11.365, 14.771], ["Cu", -0.003, 8.816, 15.358], ["Cu", -0.003, 6.309, 15.91], ["Cu", 1.261, 2.159, 15.437], ["Cu", 1.261, 12.96, 16.193], ["Cu", 1.261, 10.502, 16.763], ["Cu", -0.003, 3.94, 16.686], ["Cu", 1.261, 8.04, 17.368], ["Cu", -0.003, 1.533, 17.498], ["Cu", 1.261, 5.656, 18.04], ["Cu", -0.003, 12.2, 18.178], ["Cu", -0.003, 9.758, 18.787], ["Cu", 1.261, 3.258, 18.786], ["Cu", -0.003, 7.356, 19.45], ["Cu", 1.261, 0.796, 19.514], ["Cu", -0.003, 4.958, 20.136], ["Cu", 1.261, 11.48, 20.194], ["Cu", -0.003, 2.524, 20.842], ["Cu", 1.261, 9.065, 20.851], ["Cu", -0.003, 0.079, 21.547], ["Cu", 1.261, 6.656, 21.523], ["Cu", -0.003, 10.784, 22.234], ["Cu", 1.261, 4.236, 22.204], ["Cu", -0.003, 8.363, 22.91], ["Cu", 1.261, 1.806, 22.9], ["Cu", -0.003, 5.944, 23.583], ["Cu", 1.261, 12.512, 23.593], ["Cu", -0.003, 3.52, 24.267], ["Cu", 1.261, 10.082, 24.281], ["Cu", -0.003, 1.093, 24.96], ["Cu", 1.261, 7.656, 24.966]], "upper_crystal": {"fills_the_heights_above_A": 25.297, "vectors_A": [[2.5284, 0.0, 0.0], [-1.2642, 6.5689, 0.0], [0.0, -2.4329, 0.6881]], "atoms_A": [["Cu", -0.003, 9.86, 18.759]]}}, "notes_on_the_results": {"doubts": ["The bicrystal in which it was searched was distorted even in its grains' middles, so thicker grains may have another form."]}, "run_times": ["r²SCAN relaxation between two leads, in our DFT code (114 atoms): 21 s on one H200.", "r²SCAN relaxation of a bicrystal and its third vector, in our DFT code (216 atoms): 573 s on 32 vCPUs (Intel Xeon).", "r²SCAN relaxation of a bicrystal and its third vector, in our DFT code (216 atoms): 16 s on one H100.", "r²SCAN relaxation between two leads, in our DFT code, in which at least one calculation stopped for want of memory: 473 s on 32 vCPUs (AMD EPYC).", "r²SCAN relaxation between two leads, in our DFT code (342 atoms): 66 s on one H100.", "r²SCAN transmission in our DFT code, 3 runs (162 to 486 atoms): 106 to 778 s each on one H100.", "PBEsol transmission in our DFT code, 3 runs (162 to 486 atoms): 123 to 809 s each on one H100.", "LAK transmission in our DFT code, 3 runs (162 to 486 atoms): 130 to 872 s each on one H100.", "r²SCAN relaxation of a bicrystal and its third vector, in our DFT code, 2 runs (72 atoms): 69 to 134 s each on 16 vCPUs (AMD EPYC 9755).", "r²SCAN relaxation between two leads, in our DFT code (114 atoms): 1,140 s on 32 vCPUs (Intel Xeon)."]}